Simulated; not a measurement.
{"formula": "Al2(HPO3)3", "space_group": "P6_3/m", "property": "effective masses", "method": {"name": "r²SCAN without spin–orbit coupling or phonons, as the bare bands' conductivity masses, averaged over each edge's carriers at 300 K", "program": "The DFT code and BoltzTraP2 26.3.1", "known_error": "We have no test on bands as narrow as its holes', whose masses depend strongly on the functional, and whose real carriers often hop as small polarons, while in our tests the electrons' masses of 12 semiconductors were 8% off HSE06's."}, "notes": ["A carrier's mass is the harmonic mean over directions.", "The distance to the next band is the least at one k-point, among the states within 0.1 eV of the edge.", "The remaining notes are on the crystal's structure and ground state.", "The gap in r²SCAN is typically 20 to 30% too narrow, by our tests."], "structure": {"cell": {"a": 7.879, "c": 7.105}, "sites": [["Al", "4f", "1/3", "2/3", 0.0555], ["H", "6h", 0.0151, 0.1764, 0.25], ["P", "6h", 0.3612, 0.0495, 0.25], ["O", "6h", 0.1368, 0.5175, 0.25], ["O", "12i", 0.1654, 0.7216, 0.571]], "relaxed_in": "r²SCAN", "starting_structure": "a calculated one from the Open Quantum Materials Database"}, "values": {"electron_mass_mₑ": 2.4, "electron_masses_by_direction_mₑ": {"in the ab plane": 2.2, "along c": 3.1}, "electron_density_of_states_mass_mₑ": 2.3, "effective_density_of_conduction_states_at_300_K_per_cm3": 8.6e+19, "conduction_bottom_at": "Γ", "distance_to_the_next_conduction_band_eV": 0.0, "hole_mass_mₑ": 8.2, "hole_masses_by_direction_mₑ": {"in the ab plane": 29, "along c": 3.4}, "hole_density_of_states_mass_mₑ": 13, "effective_density_of_valence_states_at_300_K_per_cm3": 1.1e+21, "valence_top_at": "M", "distance_to_the_next_valence_band_eV": 0.0}, "ground_state": {"method": "r²SCAN", "program": "dft", "energy_above_hull_meV_per_atom": 0, "magnetic_order": "none"}, "run_times": {"this_property": ["r²SCAN single point with band energies, 4 runs (34 atoms, 36 k-points): from 5 s (bands at 24 k-points) to 45 s (bands at 320 k-points) on 16 vCPUs, summing to 1.9 min.", "BoltzTraP2, band interpolation and Boltzmann transport (34 atoms, 10 bands, 125 irreducible k-points): 4 s on 4 vCPUs (AMD EPYC).", "Together these used 31 vCPU-minutes."]}}